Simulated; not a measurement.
{"formula": "Cs3SbBr6", "space_group": "P4_2/m", "property": "relaxed structure and formation energy", "method": {"name": "r²SCAN+rVV10", "program": "dft"}, "notes": ["A learned potential took the relaxation's first steps, and DFT finished it. No distortion of lower symmetry was looked for, except any that an order of spins or orbitals brings, so the crystal may be unstable against one.", "The values with spin–orbit coupling rest on a further run, with no atom moved. All the others leave it out.", "The hull is built from a list of measured and predicted phases of these elements, in the same method. Most of those were relaxed by a learned potential and then loosely by DFT, which in a few left the potential's cell as it was.", "A label such as Cs1 counts that element's sites, in the structure's order.", "The formation energy is relative to bcc Cs, rhombohedral Sb and solid Br₂.", "The gap of a halide in r²SCAN+rVV10 is typically 25 to 35% too narrow, by our tests.", "With spin–orbit coupling a gap in r²SCAN+rVV10 is usually too narrow, so it needn't be nearer the real one than the gap without."], "values": {"formation_energy_eV_per_atom": -1.563, "energy_above_hull_meV_per_atom": 0, "cohesive_energy_eV_per_atom": 2.96, "band_gap_eV": 3.11, "gap_is_direct": false, "least_direct_gap_eV": 3.24, "density_g_per_cm3": 4.4, "volume_Å3_per_atom": 37.75, "magnetic_order": "none", "formation_energy_with_spin_orbit_eV_per_atom": -1.557, "band_gap_with_spin_orbit_eV": 2.93, "least_direct_gap_with_spin_orbit_eV": 3.04, "dimensions_of_bonding": 3, "is_polar": false, "nearest_neighbours_Å": {"Sb–Br": 2.8, "Cs–Br": 3.57}, "neighbours": {"Cs1": "8 Br (4 at 3.63 and 4 at 3.64 Å) [CsBr₈ cube]", "Cs2": "10 Br at 3.57 to 4.00 Å", "Sb": "6 Br (2 at 2.80 and 4 at 2.82 Å) [SbBr₆ octahedron]", "Br1": "1 Sb at 2.80 Å and 4 Cs (1 at 3.57, 1 at 3.59 and 2 at 4.00 Å)", "Br2": "1 Sb at 2.82 Å and 5 Cs at 3.63 to 3.92 Å"}, "shortest_distances_of_other_pairs_Å": {"Cs–Cs": 3.97}, "lowest_mixture_of_other_formulas": [{"formula": "Cs3Sb2Br9", "space_group": "P-3m1", "share_of_atoms": 0.7, "formation_energy_eV_per_atom": -1.349, "structure_is_from": "the Materials Project"}, {"formula": "CsBr", "space_group": "Pm-3m", "share_of_atoms": 0.3, "formation_energy_eV_per_atom": -2.06, "structure_is_from": "the Materials Project"}], "energy_above_that_mixture_meV_per_atom": -1}, "structure": {"cell": {"a": 9.746, "c": 7.948}, "sites": [["Cs", "2a", 0, 0, 0], ["Cs", "4j", 0.4075, 0.2353, 0], ["Sb", "2c", 0, 0.5, 0], ["Br", "4j", 0.2759, 0.5798, 0], ["Br", "8k", 0.0674, 0.3051, 0.2488]], "relaxed_in": "r²SCAN+rVV10", "before_relaxation": {"source": "a guess, made by putting other elements into another crystal's structure, and relaxing or resizing it with learned potentials", "space_group": "P4_2/m", "cell": {"a": 9.85, "c": 8.101}, "sites": [["Cs", "2a", 0, 0, 0], ["Cs", "4j", 0.4111, 0.2329, 0], ["Sb", "2c", 0, 0.5, 0], ["Br", "4j", 0.2754, 0.5738, 0], ["Br", "8k", 0.0637, 0.3062, 0.246]]}}, "notes_on_the_results": {"notes": ["Learned potentials relaxed some other structures of this formula and put them higher, and DFT didn't calculate them, so one may still be lower. The nearest are in space groups P2_1/c and Fm-3m, and are estimated to lie about 40 and 90 meV per atom higher.", "The relaxed crystal is itself among the listed phases, one built by analogy with a form of Cs₃BiBr₆.", "No moments survive from a start with parallel spins.", "The band gap is indirect, from R to M. The least direct gap lies at M."], "on_the_method": {"known_error": "On compounds with a large volume per atom in our tests, it missed measured formation enthalpies by 0.06 eV per atom and volumes by 1.7% on average. Its competing phases and elements may have used any of our builds. Put on one zero, their energies agreed within 0.13 meV per atom in nine of ten, but about one magnetic run in fifty ended in another state."}}, "run_times": {"relaxation_and_ground_state": ["The learned potential PET-MAD, first guess at the structure, which DFT may not use (20 atoms): 15 s on 4 vCPUs (AMD EPYC).", "r²SCAN+rVV10 single point (20 atoms, 3×3×3 k-mesh, spin-polarised): 6 s on 16 vCPUs (AMD EPYC).", "r²SCAN+rVV10 single point (20 atoms, 8 k-points): 12 s on 4 vCPUs (Intel Xeon).", "r²SCAN+rVV10 relaxation, 2 runs (20 atoms): 8 s (3×3×3 k-mesh, 6 steps) and 9 s (54 k-points, 2 steps) on 16 vCPUs (AMD EPYC).", "r²SCAN+rVV10 single point with band energies, 3 runs (20 atoms, 3×3×3 k-mesh): from 8 s (bands at 10 k-points) to 12 s (bands at 35 k-points) on 16 vCPUs (AMD EPYC), summing to 29 s.", "r²SCAN+rVV10+SOC single point with band energies, 2 runs (20 atoms, 8 k-points): 14 s (bands at 11 k-points) and 29 s (with a search for the band edges over many further k-points) on 16 vCPUs.", "Together these used 27 vCPU-minutes."]}}